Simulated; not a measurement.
{"formula": "CaMg9Ag3", "space_group": "C2/m", "property": "orbital make-up of the electronic states", "method": {"name": "r²SCAN, with Löwdin's projections of the states", "program": "our DFT code", "known_error": "In our tests on 61 crystals, our DFT code and VASP agreed within 0.05 eV on a centre and 1 point on a share nine times in ten, but another choice of orbitals often changes a share by 10 to 60% of itself, and typically moves a centre by 0.1 eV, or by 0.3 for an early metal's d and 0.7 for a metal's p."}, "notes": ["Our DFT code projects the states on free atoms' orbitals, made orthogonal by Löwdin's method, and our own script averages over energy, so counts and shares are approximate.", "A shell's centre is the mean energy of the middle 80% of its filled states, over all its element's atoms, and its marks are the means around their 10% and 90% points. Its count includes its share of the bonds, so a formally empty shell has one too.", "Energies are from the Fermi level, and states are counted down to −12 eV. A shell may have gaps between its marks, so its centre is a mean and needn't be a level. Weight in a distant band can pull a mark far out, and the centre too.", "Densities of states are of both spins, and are converged to about 5%, except beside narrow peaks and in dips. Those at the Fermi level are averaged over about 0.1 eV, so beside a steep edge they take in its tail.", "The empty d shell of Ca is projected on for the shares, and not for the counts.", "The d shell of Ca is wide enough to take in part of the neighbours' states, so its weight at the Fermi level can be too high."], "caution": "Some of these results are doubtful; see the notes after them.", "values": {"filled_shells": {"Ag 4d": {"electrons_per_atom": 9.9, "centre_eV": -5.31, "lower_mark_eV": -5.9, "upper_mark_eV": -4.6}}, "states_at_the_fermi_level_per_eV_per_atom": 0.45, "mean_states_per_eV_per_atom_in_ranges_from_the_fermi_level": {"−1.5 to 0 eV": 0.38, "−0.3 to 0 eV": 0.39, "0 to 0.3 eV": 0.5, "0 to 1.5 eV": 0.35}, "shares_at_the_fermi_level_percent": {"Ca 3d": 19, "Ag 4d": 2, "the rest": 79}, "states_at_the_fermi_level_per_eV_per_atom_of_its_element": {"Ca 3d": 1.13, "Ag 4d": 0.036}}, "structure": {"cell": {"a": 5.663, "b": 14.184, "c": 7.511, "beta": 110.72}, "sites": [["Ca", "2a", 0, 0, 0], ["Mg", "2c", 0, 0, 0.5], ["Mg", "8j", 0.0973, 0.39, 0.2135], ["Mg", "8j", 0.1677, 0.1773, 0.3402], ["Ag", "2d", 0, 0.5, 0.5], ["Ag", "4e", 0.25, 0.25, 0]], "relaxed_in": "r²SCAN", "starting_structure": "a calculated one from the Alexandria database"}, "ground_state": {"method": "r²SCAN", "program": "our DFT code", "energy_above_hull_meV_per_atom": 16, "magnetic_order": "none"}, "notes_on_the_results": {"notes": ["Within 1.5 eV of the Fermi level the density of states, per eV and atom and averaged over about 0.1 eV, is highest (0.50) at +0.10 eV. Within 1.5 eV of the Fermi level it is lowest (0.29) at +1.20 eV.", "The rest of the states lies in shells that aren't named, such as most elements' outer s, or in no orbital, as between the atoms. At the Fermi level it is so large that the named shells are a poor description. Most metals' empty p shells aren't projected on, so their neighbours' counts and shares take in part of that weight."]}, "run_times": {"this_property": ["Our DFT code, r²SCAN single point with density of states, 2 runs (13 atoms, 245 k-points, 1,690-point k-mesh for the density of states): 65 to 71 s each on 16 vCPUs (AMD EPYC).", "Of these, the runs added for the analysis of the shells (methods run: r²SCAN) used 17 vCPU-minutes.", "Of these, the runs added for the analysis of the Fermi level (methods run: r²SCAN) used 19 vCPU-minutes.", "A calculation may also rest on runs that weren't added for it."]}}